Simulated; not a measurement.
{"formula": "La4CoSb", "space_group": "P2_1/m", "property": "magnetic ground state among collinear orders", "method": {"name": "r²SCAN", "program": "dft", "known_error": "On metals with no moment on V to Ni or in an f shell in our tests, it told rightly whether a magnet has a net moment or is an antiferromagnet in 4 of 7, gave moments to 7 of 18 that have no magnetic order, and made weak magnets' moments several times too large. Its competing phases and elements may have used any of our builds. Put on one zero, their energies agreed within 0.13 meV per atom in nine of ten, but about one magnetic run in fifty ended in another state."}, "notes": ["The moments are spins alone, and a site's is that within a sphere whose radius is about 0.4 of its atom's shortest bond.", "A label such as La1 counts that element's sites, in the structure's order.", "The values leave out spin–orbit coupling.", "r²SCAN puts the magnetic metals Cr, Fe and Co too low in energy beside many of their compounds, so one that has been made can seem unstable, most of all where that element is among its competing phases."], "caution": "Some of these results are doubtful; see the notes after them.", "values": {"magnetic_order": "antiferromagnetic", "kind_of_order_is_decided_in_this_method": true, "net_moment_μB_per_formula_unit": 0.0, "site_moments_μB": {"La1": [0.07, -0.07], "La2": [0.11, -0.11], "La3": [0.04, -0.04]}, "list_of_orders": [{"order": "the ground state's order", "energy_meV_per_magnetic_atom": -9.2}, {"order": "parallel spins", "energy_meV_per_magnetic_atom": 0}, {"order": "no moments", "energy_meV_per_magnetic_atom": 36}]}, "structure": {"cell": {"a": 6.36, "b": 7.049, "c": 8.452, "beta": 97.88}, "sites": [["La", "2e", 0.0712, 0.25, 0.0574], ["La", "2e", 0.8332, 0.25, 0.611], ["La", "4f", 0.4081, 0.4983, 0.7884], ["Co", "2e", 0.6446, 0.25, 0.9286], ["Sb", "2e", 0.2784, 0.25, 0.4419]], "relaxed_in": "r²SCAN", "starting_structure": "a calculated one from the Alexandria database"}, "ground_state": {"method": "r²SCAN", "program": "dft", "energy_above_hull_meV_per_atom": 79}, "notes_on_the_results": {"notes": ["By their coarse meshes of k-points, the list's energies can be several meV off.", "Spins are opposed in all of the La1–La1 pairs at 3.73 Å and in none of the La1–La2 pairs at 3.87 Å. The spins form alternating (010) layers, 3.5 Å apart. Only some starts reach its moments, and DFT often gives such a metal moments that the real one lacks, so this one's may not be real.", "This is the lowest state found from seven collinear starts. The list's distances and energies, per magnetic atom, are from rougher runs with fewer k-points, on the structure relaxed from parallel spins. With the two compared states relaxed and with the full k-points, this state lies 11.6 meV per magnetic atom below parallel spins. Most of the moment lies outside the spheres of the atoms that count as magnetic, so these energies aren't couplings between those atoms' spins. The atoms that count as magnetic here are half of the La."]}}